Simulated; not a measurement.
{"formula": "SrSnSi3O9", "space_group": "P-6c2", "property": "point defect", "of": {"defect": "Si on Sn's site"}, "method": {"name": "HSE06 supercell at one k-point, with the atoms held where r²SCAN left them after a search in PBEsol, and corrected for its size", "program": "VASP 6.6.1, with our DFT code for the band gap and the permittivities, and pydefect 0.10.1 for the correction", "known_error": "This sort of defect wasn't checked systematically, but donors' levels deeper than 0.1 eV were 0.3 eV from measured ones on average, and anion vacancies' 0.5 eV; it binds localised holes less deeply than our study in r²SCAN, by up to 2 eV in the widest gaps."}, "notes": ["Charges from +2 to −2 were calculated, in a supercell of 84 atoms whose images lie 9.9 Å apart. There, at one mean-value k-point, away from Γ, VASP relaxed 14 defect structures with PBEsol, and then, with r²SCAN, the best at each charge that the defect held. A relaxation stops, often at its first step in the second functional, once it is predicted to gain under 4 meV more in the first or 8 meV in the second, and that gain is counted. One that runs out of steps may have up to 50 meV left. The size correction (after Kumagai and Oba) uses a static permittivity of 7.2 to 7.6 by axis.", "An electron that might trap itself beside it wasn't sought.", "The remaining notes are on the crystal's structure and ground state.", "The gap in r²SCAN is typically 20 to 30% too narrow, by our tests."], "caution": "Some of these results are doubtful; see the notes after them.", "values": {"stable_charges": null, "transition_levels": null}, "structure": {"cell": {"a": 6.614, "c": 9.902}, "sites": [["Sr", "2a", 0, 0, 0], ["Sn", "2c", "1/3", "2/3", 0], ["Si", "6k", 0.4379, 0.0497, 0.25], ["O", "6k", 0.4157, 0.2852, 0.25], ["O", "12l", 0.0873, 0.3969, 0.1135]], "relaxed_in": "r²SCAN", "starting_structure": "a guess, made by putting other elements into another crystal's structure, and relaxing or resizing it with learned potentials"}, "ground_state": {"method": "r²SCAN", "program": "our DFT code", "energy_above_hull_meV_per_atom": 0, "magnetic_order": "none"}, "notes_on_the_results": {"notes": ["VASP then ran HSE06 on two of the defect's structures and on the perfect cell, with the atoms held. Those are the states that were stable in r²SCAN or might become so, and the hybrid hasn't tested any other charge. The valence-band top is the perfect cell's highest level, moved by r²SCAN's step from its k-point to the true top, and the gap of 5.7 eV is HSE06's by our DFT code. These values leave out spin–orbit coupling, which hardly changes the ground state's gap.", "Its levels in HSE06 aren't settled, since the study in r²SCAN, with self-interaction taken out, traps a hole on it, and the hybrid binds it less than that study does, and by under 0.6 eV if at all, on a structure from that study.", "Counting from the valence-band top, the study from r²SCAN's energies, in the same gap, has (+1/0) at 1.15 eV. That study's energy at a charge of +1 isn't plain r²SCAN's, whose self-interaction tends to spread a carrier. The trapped hole's energy is taken from its orbital, as calculated in the same structure without that carrier.", "These further numbers aren't settled. By HSE06's own states, at +1 and 0, (+1/0) lies 0.24 eV above the valence-band top."]}, "run_times": {"this_property": ["Our DFT code, r²SCAN single point (28 atoms, 48 k-points): 28 s on 4 vCPUs (Intel Xeon).", "Our DFT code, HSE06 single point with band energies (28 atoms, 18 k-points, bands at 1 k-point): 35 s on 16 vCPUs (AMD EPYC).", "Our DFT code, r²SCAN single point with band energies (28 atoms, 75 k-points, bands at 4 k-points): 21 s on 4 vCPUs (Intel Xeon).", "Our DFT code, r²SCAN DFPT Γ-point phonons, permittivity and Born charges with their ground state (28 atoms, 48 k-points, further k-points of its own for the field's response): 81 s on 16 vCPUs (AMD EPYC).", "pydefect, finite-size charge corrections, 19 runs: 2 to 5 s each on 4 vCPUs (AMD EPYC), summing to 58 s.", "Its runs, timed or not, include those on the perfect crystal, and the semilocal search for the defect's structures."]}}